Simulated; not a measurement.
{"formula": "LuAgSn", "space_group": "P6_3mc", "property": "orbital make-up of the electronic states", "method": {"name": "r²SCAN, with Löwdin's projections of the states", "program": "our DFT code", "known_error": "In our tests on 61 crystals, our DFT code and VASP agreed within 0.05 eV on a centre and 1 point on a share nine times in ten, but another choice of orbitals often changes a share by 10 to 60% of itself, and typically moves a centre by 0.1 eV, or by 0.3 for an early metal's d and 0.7 for a metal's p."}, "notes": ["Our DFT code projects the states on free atoms' orbitals, made orthogonal by Löwdin's method, and our own script averages over energy, so counts and shares are approximate.", "A shell's centre is the mean energy of the middle 80% of its filled states, over all its element's atoms, and its marks are the means around their 10% and 90% points. Its count includes its share of the bonds, so a formally empty shell has one too.", "Energies are from the Fermi level, and states are counted down to −12 eV, or −17 for Lu 5d, Sn 5s and Sn 5p. A shell may have gaps between its marks, so its centre is a mean and needn't be a level. Weight in a distant band can pull a mark far out, and the centre too.", "Densities of states are of both spins, and are converged to about 5%, except beside narrow peaks and in dips. Those at the Fermi level are averaged over about 0.1 eV, so beside a steep edge they take in its tail.", "The rest of the states lies in shells that aren't named, such as most elements' outer s, or in no orbital, as between the atoms. Most metals' empty p shells aren't projected on, so their neighbours' counts and shares take in part of that weight.", "The d shell of Lu is wide enough to take in part of the neighbours' states, so its weight in the filled states and at the Fermi level can be too high.", "r²SCAN puts Lu's filled 4f levels too high, so their centre is too shallow.", "These states are calculated without spin–orbit coupling, which would split Lu 4f and Sn 5p."], "values": {"filled_shells": {"Lu 5d": {"electrons_per_atom": 2.2, "centre_eV": -2.85, "lower_mark_eV": -7.5, "upper_mark_eV": -0.8}, "Lu 4f": {"electrons_per_atom": 14.0, "centre_eV": -5.82, "lower_mark_eV": -5.9, "upper_mark_eV": -5.7}, "Ag 4d": {"electrons_per_atom": 9.7, "centre_eV": -5.76, "lower_mark_eV": -6.2, "upper_mark_eV": -4.8}, "Sn 5s": {"electrons_per_atom": 1.4, "centre_eV": -8.15, "lower_mark_eV": -9.3, "upper_mark_eV": -3.8}, "Sn 5p": {"electrons_per_atom": 3.3, "centre_eV": -2.88, "lower_mark_eV": -6.0, "upper_mark_eV": -1.1}}, "states_at_the_fermi_level_per_eV_per_atom": 0.13, "mean_states_per_eV_per_atom_in_ranges_from_the_fermi_level": {"−1.5 to 0 eV": 0.36, "−0.3 to 0 eV": 0.1, "0 to 0.3 eV": 0.18, "0 to 1.5 eV": 0.38}, "shares_at_the_fermi_level_percent": {"Lu 5d": 60, "Sn 5p": 21, "Ag 4d": 7, "Sn 5s": 1, "the rest": 11}, "states_at_the_fermi_level_per_eV_per_atom_of_its_element": {"Lu 5d": 0.23, "Lu 4f": 0.0, "Ag 4d": 0.027, "Sn 5s": 0.004, "Sn 5p": 0.083}}, "structure": {"cell": {"a": 4.654, "c": 7.287}, "sites": [["Lu", "2a", 0, 0, 0], ["Ag", "2b", "1/3", "2/3", 0.178], ["Sn", "2b", "1/3", "2/3", 0.7788]], "relaxed_in": "r²SCAN", "starting_structure": "a calculated one from the Materials Project"}, "ground_state": {"method": "r²SCAN", "program": "our DFT code", "energy_above_hull_meV_per_atom": 0, "magnetic_order": "none"}, "notes_on_the_results": {"notes": ["Within 1.5 eV of the Fermi level the density of states, per eV and atom and averaged over about 0.1 eV, is highest (0.78) at the lower end of that range. Within 1.5 eV of the Fermi level it is lowest (0.096) at −0.20 eV."]}, "run_times": {"this_property": ["Our DFT code, r²SCAN single point with density of states (6 atoms, 405 k-points, 2,304-point k-mesh for the density of states): 59 s on 4 vCPUs (AMD EPYC)."]}}